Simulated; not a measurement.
{"formula": "NbPdP2", "space_group": "Pnma", "property": "orbital make-up of the electronic states", "method": {"name": "r²SCAN, with Löwdin's projections of the states", "program": "our DFT code", "known_error": "In our tests on 61 crystals, our DFT code and VASP agreed within 0.05 eV on a centre and 1 point on a share nine times in ten, but another choice of orbitals often changes a share by 10 to 60% of itself, and typically moves a centre by 0.1 eV, or by 0.3 for an early metal's d and 0.7 for a metal's p."}, "notes": ["Our DFT code projects the states on free atoms' orbitals, made orthogonal by Löwdin's method, and our own script averages over energy, so counts and shares are approximate.", "A shell's centre is the mean energy of the middle 80% of its filled states, over all its element's atoms, and its marks are the means around their 10% and 90% points. Its count includes its share of the bonds, so a formally empty shell has one too.", "Energies are from the Fermi level, and states are counted down to −12 eV, or −17 for Nb 4d and P 3p. A shell may have gaps between its marks, so its centre is a mean and needn't be a level. Weight in a distant band can pull a mark far out, and the centre too.", "Densities of states are of both spins, and are converged to about 5%, except beside narrow peaks and in dips. Those at the Fermi level are averaged over about 0.1 eV, so beside a steep edge they take in its tail.", "The rest of the states lies in shells that aren't named, such as most elements' outer s, or in no orbital, as between the atoms. Most metals' empty p shells aren't projected on, so their neighbours' counts and shares take in part of that weight."], "values": {"filled_shells": {"Nb 4d": {"electrons_per_atom": 4.4, "centre_eV": -3.55, "lower_mark_eV": null, "upper_mark_eV": -0.9}, "Pd 4d": {"electrons_per_atom": 9.1, "centre_eV": -4.18, "lower_mark_eV": -6.3, "upper_mark_eV": -2.1}, "P 3p": {"electrons_per_atom": 3.5, "centre_eV": -4.57, "lower_mark_eV": -7.2, "upper_mark_eV": -1.6}}, "states_at_the_fermi_level_per_eV_per_atom": 0.22, "mean_states_per_eV_per_atom_in_ranges_from_the_fermi_level": {"−1.5 to 0 eV": 0.33, "−0.3 to 0 eV": 0.27, "0 to 0.3 eV": 0.25, "0 to 1.5 eV": 0.44}, "shares_at_the_fermi_level_percent": {"Nb 4d": 42, "P 3p": 32, "Pd 4d": 16, "the rest": 10}, "states_at_the_fermi_level_per_eV_per_atom_of_its_element": {"Nb 4d": 0.37, "Pd 4d": 0.14, "P 3p": 0.14}}, "structure": {"cell": {"a": 5.638, "b": 3.386, "c": 12.581}, "sites": [["Nb", "4c", 0.0248, 0.25, 0.1689], ["Pd", "4c", 0.0315, 0.25, 0.4094], ["P", "4c", 0.147, 0.25, 0.7016], ["P", "4c", 0.1643, 0.25, 0.9646]], "relaxed_in": "r²SCAN", "starting_structure": "a calculated one from the Alexandria database"}, "ground_state": {"method": "r²SCAN", "program": "our DFT code", "energy_above_hull_meV_per_atom": 27, "magnetic_order": "none"}, "notes_on_the_results": {"notes": ["Part of Nb 4d lies far down, among the s bands, which pull its lower mark down to −8.8 eV, so that isn't given as a value.", "Within 1.5 eV of the Fermi level the density of states, per eV and atom and averaged over about 0.1 eV, is highest (0.76) at +1.45 eV. Within 1.5 eV of the Fermi level it is lowest (0.21) at +0.05 eV."]}, "run_times": {"this_property": ["Our DFT code, r²SCAN single point with density of states (16 atoms, 231 k-points, 1,368-point k-mesh for the density of states): 39 s on 16 vCPUs (AMD EPYC)."]}}